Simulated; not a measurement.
{"formula": "Fe2C2N3H3F5", "space_group": "C2/c", "property": "optical response and colour of a metal", "method": {"name": "r²SCAN", "program": "dft", "known_error": "In our tests on 21 metals, its reflectance near 633 nm missed the measured one by 4 percentage points in the median, but by 19 to 28 in copper, TiN and AuAl₂, and in an earlier test by 38 in VN."}, "notes": ["The spectrum is that of independent particles, without local fields or spin–orbit coupling. The free electrons' damping isn't calculated, but taken as 0.1 eV. The transitions between bands are smeared by 0.1 eV, and their lifetimes, which would smooth peaks and dips, are left out.", "These are the figures of the magnetic order that is given, and can change much with that order. The plasma energy and colour can be far off if the moments are false.", "The remaining notes are on the crystal's structure and ground state.", "Without a U, r²SCAN can turn an insulating oxide or halide with moments into a metal.", "r²SCAN can give a metal moments that are too large, or that the real one lacks, and can choose the wrong order."], "values": {"unscreened_plasma_energy_of_free_electrons_eV": null, "reflectance_percent": null, "colour_CIELAB": null}, "structure": {"cell": {"a": 11.699, "b": 9.462, "c": 7.479, "beta": 129.09}, "sites": [["Fe", "4a", 0, 0, 0], ["Fe", "4c", 0.25, 0.25, 0], ["C", "8f", 0.1177, 0.4552, 0.3818], ["N", "4e", 0, 0.3695, 0.25], ["N", "8f", 0.0755, 0.4122, 0.8345], ["H", "4e", 0, 0.2613, 0.25], ["H", "8f", 0.2294, 0.4193, 0.5071], ["F", "4e", 0, 0.076, 0.25], ["F", "8f", 0.1503, 0.139, 0.7091], ["F", "8f", 0.1522, 0.1386, 0.0878]], "relaxed_in": "r²SCAN", "starting_structure": "a measured one from the Crystallography Open Database"}, "ground_state": {"method": "r²SCAN", "program": "dft", "energy_above_hull_meV_per_atom": 98, "magnetic_order": "antiferromagnetic"}, "notes_on_the_results": {"notes": ["The spectrum's k-mesh missed this metal's free electrons, so these figures lack their part, are false at low photon energies, and aren't given as values.", "The free electrons' plasma energy is 0.00 eV. With the transitions between bands, the lowest plasmon lies at 0.55 eV, where the mean ε₁ rises through zero and ε₂, with the free electrons' part, is 0.07.", "The transitions between bands give a mean ε₂ of 0.04 at 0.5 eV, 0.01 at 1 eV, 0.01 at 2 eV, 0.29 at 3 eV and 0.77 at 5 eV. Up to 8 eV, it has local peaks of 0.86 at 4.2 eV, 5.7 at 6.6 eV and 3.9 at 7.7 eV. It is already over 1 at 0.3 eV, the lowest energy that is looked at, so no onset is given. But it falls under 1 higher up. Counting only energies below 5 eV, it stays there longest from 0.31 eV, and that stretch ends at 4.80 eV. It stays under 1 from the plasmon up to 4.80 eV, which is a clear window of 4.25 eV.", "At 633 nm (1.96 eV) the mean ε is 2.7 + 0.01i, which carries no surface plasmon at this wavelength, so that the quality −ε₁/ε₂ counts as 0, and a flat surface reflects 6%, as a mean over polarisations. With the polarisation, the reflectance runs from 4 to 7%, a contrast of 3 points.", "It reflects 8% at 450 nm, 7% at 550 nm and 6% at 650 nm. In daylight that is a lightness L* of 31, with a* = 0 (red is positive and green negative) and b* = −4 (yellow is positive and blue negative), for a chroma of 4.", "An opaque piece absorbs 92% of sunlight (AM1.5G), and a free film 10 nm thick, with its ε averaged over directions, would pass 99% of daylight.", "A sphere of it in water, far smaller than the wavelength, has a cross-section for absorption, in μm² for each μm³, of 0.56 from 400 to 700 nm and 0.04 from 700 to 1350 nm, as means over photon energy. Between 0.5 and 5 eV its most prominent peak is at 0.51 eV, where it is 231 and ε is −3.5 + 0.07i for the polarisation that absorbs most. The sphere's plasmon needs ε₁ near −3.5 and a small ε₂.", "From 800 to 2500 nm the transitions between bands give a mean ε₂ of 0.09. Within that range their ε₂ is 0.04 at 0.5 eV, 0.35 at 0.75 eV, 0.01 at 1 eV, 0.02 at 1.25 eV and 0.00 at 1.5 eV.", "From 0.3 eV, the lowest energy that is looked at, to 0.66 eV the crystal is hyperbolic: ε₁ is negative for one polarisation and positive for another, and in both larger in size than ε₂. The loss matters least at 0.48 eV, where ε is −4.5 + 0.07i nearly perpendicular to the ab plane and 2.7 + 0.01i at 9° from a. Its upper end is set by the negative ε₁, and just beyond it ε is −0.61 + 0.62i nearly perpendicular to the ab plane.", "The remaining notes are on the crystal's structure and ground state.", "The crystal's relaxation began in space group Imma with 30 atoms in the primitive cell, and didn't keep that symmetry.", "The ground state's Fermi level lies about 0.3 eV above a gap of about 1.5 eV, with 2 electrons between them for every 30 atoms."]}, "run_times": {"this_property": ["r²SCAN single point with independent-particle optics (30 atoms, 360 k-points, 126 empty bands, spin-polarised): 12 h on 16 vCPUs (AMD EPYC)."]}}